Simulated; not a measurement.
{"formula": "BaSr(CO3)2", "space_group": "C2/c", "property": "relaxed structure and formation energy", "method": {"name": "r²SCAN", "program": "dft", "known_error": "On oxides and halides in our tests, it missed measured formation enthalpies by 0.07 eV per atom and volumes by 1% on average. Its competing phases and elements may have used one too. Put on one zero, their energies agreed within 0.13 meV per atom in nine of ten, but about one magnetic run in fifty ended in another state."}, "notes": ["A learned potential took the relaxation's first steps, and DFT finished it. No distortion of lower symmetry was looked for, except any that an order of spins or orbitals brings, so the crystal may be unstable against one.", "The hull is built from a list of measured and predicted phases of these elements, in the same method. Most of those were relaxed by a learned potential and then loosely by DFT, which in a few left the potential's cell as it was.", "A label such as O1 counts that element's sites, in the structure's order.", "Our list of phases has no other structure of this formula, so none was compared.", "The gap in r²SCAN is typically 20 to 30% too narrow, by our tests."], "structure": {"cell": {"a": 8.672, "b": 10.243, "c": 7.024, "beta": 111.14}, "sites": [["Ba", "4e", 0, 0.1452, 0.25], ["Sr", "4e", 0, 0.5985, 0.25], ["C", "8f", 0.2475, 0.3802, 0.28], ["O", "8f", 0.1074, 0.3809, 0.1302], ["O", "8f", 0.1711, 0.2266, 0.6656], ["O", "8f", 0.1997, 0.0135, 0.6187]], "relaxed_in": "r²SCAN", "before_relaxation": {"source": "a calculated one from the Alexandria database", "space_group": "C2/c", "cell": {"a": 8.788, "b": 10.381, "c": 7.112, "beta": 111.21}, "sites": [["Ba", "4e", 0, 0.1455, 0.25], ["Sr", "4e", 0, 0.5986, 0.25], ["C", "8f", 0.2478, 0.3798, 0.2774], ["O", "8f", 0.1072, 0.3809, 0.1289], ["O", "8f", 0.172, 0.227, 0.6679], ["O", "8f", 0.1982, 0.0142, 0.6226]]}}, "values": {"formation_energy_eV_per_atom": -2.442, "energy_above_hull_meV_per_atom": 15, "cohesive_energy_eV_per_atom": 6.05, "band_gap_eV": 5.42, "gap_is_direct": false, "least_direct_gap_eV": 5.57, "density_g_per_cm3": 3.94, "volume_Å3_per_atom": 14.55, "magnetic_order": "none", "dimensions_of_bonding": 3, "is_polar": false, "nearest_neighbours_Å": {"C–O": 1.28, "Sr–O": 2.5, "Ba–O": 2.76}, "neighbours": {"Ba": "10 O at 2.76 to 3.00 Å", "Sr": "8 O at 2.50 to 2.69 Å", "C": "3 O (1 at 1.28 and 2 at 1.29 Å)", "O1": "1 C at 1.29 Å, 2 Sr at 2.50 and 2.67 Å and 1 Ba at 2.82 Å", "O2": "1 C at 1.28 Å, 1 Sr at 2.53 Å and 2 Ba at 2.88 and 3.00 Å", "O3": "1 C at 1.29 Å, 1 Sr at 2.69 Å and 2 Ba at 2.76 and 2.88 Å"}, "shortest_distances_of_other_pairs_Å": {"Ba–C": 3.18}, "lowest_mixture_of_other_formulas": [{"formula": "BaCO3", "space_group": "Pnma", "share_of_atoms": 0.5, "formation_energy_eV_per_atom": -2.45, "structure_is_from": "the Materials Project"}, {"formula": "SrCO3", "space_group": "Pnma", "share_of_atoms": 0.5, "formation_energy_eV_per_atom": -2.464, "structure_is_from": "the Materials Project"}], "energy_above_that_mixture_meV_per_atom": 15}, "notes_on_the_results": {"notes": ["Through its 10 O, Ba shares edges with 4 Ba, 5 Sr and 4 C, and corners with 2 Sr and 2 C. Through its 8 O, Sr shares edges with 5 Ba, 2 Sr and 2 C, and corners with 2 Ba and 4 C. Through its 3 O, C shares edges with 2 Ba and 1 Sr, and corners with 1 Ba and 2 Sr.", "The formation energy is relative to bcc Ba, fcc Sr (ferromagnetic in r²SCAN, unlike the real metal; the moments lower that metal by about 8 meV per Sr atom), graphite and O₂ molecules.", "No moments survive from a start with parallel spins.", "The band gap is indirect, from the zone-boundary point k = (0, 1, 0) to Γ. The least direct gap lies at a point near k = (0.41, 0, −0.44). Here k is in the reciprocal axes of the conventional cell."]}, "run_times": {"relaxation_and_ground_state": ["The learned potential PET-MAD, first guess at the structure, which DFT may not use (20 atoms): 9 s on 4 vCPUs (Intel Xeon).", "r²SCAN single point (20 atoms, 36 k-points, spin-polarised): 17 s on 4 vCPUs (AMD EPYC).", "r²SCAN single point (20 atoms, 144 k-points): 13 s on 16 vCPUs (AMD EPYC).", "r²SCAN relaxation (20 atoms, 36 k-points, 5 steps): 8 s on 16 vCPUs (AMD EPYC).", "r²SCAN single point with band energies (20 atoms, 36 k-points, bands at 64 k-points): 11 s on 16 vCPUs (AMD EPYC).", "r²SCAN single point with band energies, 2 runs (20 atoms, 36 k-points): 16 s (bands at 21 k-points) and 17 s (bands at 11 k-points) on 4 vCPUs (AMD EPYC).", "Together these used 12 vCPU-minutes."]}}